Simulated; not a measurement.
{"formula": "SrLaCuGaO5", "space_group": "Cm", "property": "lattice thermal conductivity", "of": {"temperature_K": 600}, "method": {"name": "the phonons' Boltzmann equation with three-phonon, four-phonon and isotope scattering but none by spins, and wave-like tunnelling between branches, on forces from r²SCAN", "program": "The DFT code, phono3py 4.13 and FourPhonon 1.3, with our own scripts for the force constants", "known_error": "In our tests near 300 K, some in PBEsol, crystals that were too anharmonic for this method or had imaginary modes came out at 0.3 to 4 times the measured value."}, "notes": ["The crystal is taken as perfectly ordered, and any mixing of its elements on one kind of site, as in a solid solution, would usually lower the conductivity, and greatly if their masses differ widely.", "The forces are those of the antiferromagnetic state that was calculated, at 0 K. Heat that the spins carry is left out, and so is their scattering of phonons. That scattering would lower the lattice's part, above all where the spins are disordered. In our test at 300 K, MnF₂, MnO and MnTe, and NiO and Fe₂O₃ with a U, came out at 0.7 to 1.4 times their measured conductivities, but Cr₂O₃ at 3.4 times.", "An element's sites are numbered in the order in which the structure lists them.", "Wavevectors q are in the reciprocal axes of the conventional cell.", "The remaining notes are on the crystal's structure and ground state.", "r²SCAN can choose the wrong magnetic order, or give one to a crystal that really has none."], "caution": "Some of these results are doubtful; see the notes after them.", "structure": {"cell": {"a": 7.674, "b": 16.535, "c": 5.326, "beta": 133.81}, "sites": [["Sr", "4b", 0, 0.1399, 0], ["La", "4b", 0.0341, 0.3531, 0.036], ["Cu", "4b", 0.0179, 0.2499, 0.5172], ["Ga", "2a", 0.0746, 0, 0.6159], ["Ga", "2a", 0.4412, 0, 0.475], ["O", "2a", 0.1321, 0, 0.0212], ["O", "2a", 0.3887, 0, 0.7805], ["O", "4b", 0.0595, 0.3998, 0.5238], ["O", "4b", 0.2655, 0.2452, 0.016], ["O", "4b", 0.2694, 0.2438, 0.5201], ["O", "4b", 0.444, 0.4015, 0.4168]], "relaxed_in": "r²SCAN", "starting_structure": "a calculated one from the Alexandria database"}, "values": {"conductivity_W_per_m_K": null}, "ground_state": {"method": "r²SCAN", "program": "dft", "energy_above_hull_meV_per_atom": 10, "magnetic_order": "antiferromagnetic"}, "notes_on_the_results": {"notes": ["The conductivity isn't settled, since at 600 K the calculated widths of its phonons are on average 8.3% of their frequencies, and we trust this perturbation theory only up to 8%. The fitted force constants give no imaginary phonon.", "The solution itself came to 1.56 W/(m K), as a mean over directions. That and the figures below may be far off, and count as no values. In our tests, crystals that were too anharmonic mostly came out at 0.4 to 0.9 times their measured conductivities, but CuI at 4 times. The force constants were fitted to the forces in 142 randomly displaced supercells, with Born charges found by perturbation theory with PBEsol+U, on the crystal as relaxed in that, with a U of 7 eV on Cu.", "By direction, the solution came to 1.66 W/(m K) along a, 1.32 along b and 1.75 along c, and its principal values are 1.32, 1.60 and 1.75. The lowest lies along b.", "The heat capacity is 2.89 MJ/(m³ K). In displacements as large as classical thermal motion's, the cubic forces are 27% of the harmonic ones. The strongest bonds set that figure, which says little of a loosely held atom. Over all the modes, most of which carry little heat, the phonons' widths are on average 8.3% of their frequencies. Four-phonon collisions make 19% of the scattering of those that carry the heat.", "Half of the heat is carried by phonons below 55 cm⁻¹, and nine tenths below 407, in a spectrum that reaches 719. Half is carried by free paths of over 6.5 nm, in modes that hold 0.57% of the heat capacity. Half is carried by phonons that are faster than 2.8 km/s, and half by those that live longer than 2.3 ps. These medians follow whichever modes still carry the heat, so more scattering can raise them.", "By frequency, in steps of 100 cm⁻¹ from zero, the shares of the heat are 70, 9, 8, 3, 2 and 5%, with 3% above 600. By branch, counted from the lowest at each wavevector, the first 6 carry 19, 27, 20, 2, 1 and 1%, and the other 48 together 29%.", "These are the 8 modes with the largest shares of the heat on this mesh of 378 wavevectors, each with its number of equivalent wavevectors, its frequency, speed and lifetime, and their joint share: branch 3 at q = (0, 1/3, 0), ×2, 39 cm⁻¹, 5.7 km/s, 8.4 ps, 4.6%; branch 2 at q = (1/7, 0, −1/9), ×2, 25 cm⁻¹, 3.5 km/s, 14 ps, 3.0%; branch 3 at q = (1/7, 0, −1/9), ×2, 42 cm⁻¹, 5.5 km/s, 5.1 ps, 2.8%; branch 3 at q = (1/7, 0, 0), ×2, 44 cm⁻¹, 4.5 km/s, 6.2 ps, 2.7%; branch 3 at q = (1/7, 1/3, 0), ×4, 61 cm⁻¹, 5.1 km/s, 3.0 ps, 2.6%; branch 2 at q = (1/7, 1/3, −1/9), ×4, 32 cm⁻¹, 3.3 km/s, 7.7 ps, 2.5%; branch 2 at q = (0, 1/3, 0), ×2, 20 cm⁻¹, 3.0 km/s, 15 ps, 2.3%; branch 2 at q = (1/7, 0, 0), ×2, 30 cm⁻¹, 3.4 km/s, 9.0 ps, 2.3%. The modes nearest Γ also stand for the longer waves that the mesh misses, so their shares, and those of the lowest frequencies, depend on the mesh. The four-phonon rates are sampled at random, so the lifetime and share of a mode that is scattered mostly that way can be far off.", "It would be 15% higher without four-phonon scattering, the same with one isotope of each element, and the same by relaxation times, which treat every collision as resisting the flow. Tunnelling between modes gives 44% of it, or 0.69 W/(m K), which is left out of the shares of the heat above. Our own correction for the longest sound waves, which phono3py's mesh samples poorly, gives 9% of the conductivity. In grains of 100 nm, whose walls scatter every phonon, it is 1.45 W/(m K), or 93% as much. That includes 0.69 W/(m K) of tunnelling, which was calculated again with the walls' scattering added to the modes' widths. Of the heat in those grains, tunnelling aside, half is carried below 61 cm⁻¹ and nine tenths below 458, and the lowest three branches carry 61%. With tunnelling, the conductivity within such a grain is 1.55 W/(m K) along a, 1.21 along b and 1.63 along c. Tunnelling isn't calculated again for the mean values without four-phonon scattering and with one isotope of each element, but is held at 0.69 W/(m K).", "By the fitted force constants, the lowest optical mode at Γ is 90 cm⁻¹, moving the atoms mostly along c, with 39% of its kinetic energy on Ga (20% on Ga2 and 18% on Ga1), 33% on O (16% on O3) and 23% on La; and the lowest mode of the waves that double the cell, at q = (1/2, 1/2, 0), is 41 cm⁻¹, with 36% of its kinetic energy on La, 28% on O (12% on O6) and 24% on Sr. A mode can be low because its atoms are heavy, so these shares needn't show which atom is held most loosely.", "At 600 K its phonons are strongly damped. Heat then also shifts their frequencies, which is left out, and can change the value by a third or more.", "A separate calculation of its harmonic spectrum, by frozen waves, found no imaginary mode at its own wavevectors.", "The remaining notes are on the crystal's structure and ground state.", "Without a U, the gap in r²SCAN of a compound with moments on an open d shell can be several times too narrow."]}, "run_times": {"this_property": ["Drawing of randomly displaced supercells: 4 s on 4 vCPUs (AMD EPYC).", "r²SCAN single point, 146 runs (spin-polarised): from 15 s (54 atoms, 12 k-points) to 1.9 min (90 atoms, 2×2×2 k-mesh) on 16 vCPUs, summing to 2.0 h.", "PBEsol+U single point, 4 runs (18 atoms, spin-polarised): from 18 s (24 k-points, light settings) to 55 s (36 k-points) on 4 vCPUs (Intel Xeon), summing to 2.3 min.", "PBEsol+U single point (18 atoms, 147 k-points, spin-polarised): 36 s on 16 vCPUs (Intel Xeon).", "PBEsol+U search for the lowest filling of the orbitals, 2 runs (18 atoms, 9 k-points, spin-polarised, light settings): 23 to 40 s each on 4 vCPUs (Intel Xeon).", "PBEsol+U relaxation (18 atoms, 36 k-points, spin-polarised, 6 steps): 56 s on 16 vCPUs (Intel Xeon).", "PBEsol+U single point with band energies, 3 runs (18 atoms, 147 k-points, spin-polarised): from 45 s (bands at 80 k-points) to 66 s (bands at 30 k-points) on 16 vCPUs (Intel Xeon), summing to 2.9 min.", "PBEsol+U DFPT permittivity and Born charges with their ground state (18 atoms, 75 k-points, further k-points of its own for the field's response, spin-polarised): 5.0 min on 16 vCPUs (Intel Xeon).", "phono3py and FourPhonon, phonon Boltzmann transport with three-phonon scattering and randomly sampled four-phonon processes, after a fit of force constants to given forces (18 atoms, 378 three-phonon q-points): 13 min on 16 vCPUs (AMD EPYC).", "Together these used 38 vCPU-hours."]}}